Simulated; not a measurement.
{"formula": "PtSnTe4", "space_group": "P2/m", "property": "orbital make-up of the electronic states", "method": {"name": "r²SCAN+rVV10, with Löwdin's projections of the states", "program": "our DFT code", "known_error": "In our tests on 61 crystals, our DFT code and VASP agreed within 0.05 eV on a centre and 1 point on a share nine times in ten, but another choice of orbitals often changes a share by 10 to 60% of itself, and typically moves a centre by 0.1 eV, or by 0.3 for an early metal's d and 0.7 for a metal's p."}, "notes": ["Our DFT code projects the states on free atoms' orbitals, made orthogonal by Löwdin's method, and our own script averages over energy, so counts and shares are approximate.", "A shell's centre is the mean energy of the middle 80% of its filled states, over all its element's atoms, and its marks are the means around their 10% and 90% points. Its count includes its share of the bonds, so a formally empty shell has one too.", "Energies are from the Fermi level, and states are counted down to −12 eV, or −17 for Sn 5s, Sn 5p, Te 5s and Te 5p. A shell may have gaps between its marks, so its centre is a mean and needn't be a level. Weight in a distant band can pull a mark far out, and the centre too.", "Densities of states are of both spins, and are converged to about 5%, except beside narrow peaks and in dips. Those at the Fermi level are averaged over about 0.1 eV, so beside a steep edge they take in its tail.", "The rest of the states lies in shells that aren't named, such as most elements' outer s, or in no orbital, as between the atoms. Most metals' empty p shells aren't projected on, so their neighbours' counts and shares take in part of that weight.", "These states are calculated without spin–orbit coupling, which would split Pt 5d, Sn 5p and Te 5p."], "caution": "The crystal's structure or ground state is in some doubt; see the notes after the results.", "values": {"filled_shells": {"Pt 5d": {"electrons_per_atom": 8.8, "centre_eV": -4.21, "lower_mark_eV": -5.7, "upper_mark_eV": -2.4}, "Sn 5s": {"electrons_per_atom": 1.5, "centre_eV": -7.79, "lower_mark_eV": -12.5, "upper_mark_eV": -3.6}, "Sn 5p": {"electrons_per_atom": 2.3, "centre_eV": null, "lower_mark_eV": null, "upper_mark_eV": -1.6}, "Te 5s": {"electrons_per_atom": 1.9, "centre_eV": -11.55, "lower_mark_eV": -12.9, "upper_mark_eV": -6.6}, "Te 5p": {"electrons_per_atom": 4.2, "centre_eV": -3.21, "lower_mark_eV": -6.2, "upper_mark_eV": -0.9}}, "states_at_the_fermi_level_per_eV_per_atom": 0.23, "mean_states_per_eV_per_atom_in_ranges_from_the_fermi_level": {"−1.5 to 0 eV": 0.5, "−0.3 to 0 eV": 0.22, "0 to 0.3 eV": 0.28, "0 to 1.5 eV": 0.53}, "shares_at_the_fermi_level_percent": {"Te 5p": 69, "Pt 5d": 12, "Sn 5s": 9, "Sn 5p": 4, "Te 5s": 3, "the rest": 3}, "states_at_the_fermi_level_per_eV_per_atom_of_its_element": {"Pt 5d": 0.17, "Sn 5s": 0.13, "Sn 5p": 0.05, "Te 5s": 0.012, "Te 5p": 0.24}}, "structure": {"cell": {"a": 7.093, "b": 4.107, "c": 5.828, "beta": 91.1}, "sites": [["Pt", "1a", 0, 0, 0], ["Sn", "1e", 0.5, 0.5, 0], ["Te", "2m", 0.3141, 0, 0.2809], ["Te", "2n", 0.1399, 0.5, 0.7507]], "relaxed_in": "r²SCAN+rVV10", "starting_structure": "a calculated one from the Open Quantum Materials Database"}, "ground_state": {"method": "r²SCAN+rVV10", "program": "our DFT code", "energy_above_hull_meV_per_atom": 21, "magnetic_order": "none"}, "notes_on_the_results": {"notes": ["Part of Sn 5p lies far down, among the s bands, which pull its lower mark down to −12.0 eV, and can pull its centre too, which comes out at −4.89 eV, so neither is given as a value.", "Within 1.5 eV of the Fermi level the density of states, per eV and atom and averaged over about 0.1 eV, is highest (0.76) at −1.05 eV. Within 1.5 eV of the Fermi level it is lowest (0.22) at −0.10 eV.", "The remaining notes are on the crystal's structure and ground state.", "The crystal's relaxation moved far from the starting structure."]}, "run_times": {"this_property": ["Our DFT code, r²SCAN+rVV10 single point with density of states (6 atoms, 270 k-points, 1,760-point k-mesh for the density of states): 30 s on 16 vCPUs (Intel Xeon)."]}}